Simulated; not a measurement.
{"formula": "Ba2CeTiO6", "space_group": "C2/m", "property": "refractive index and optical absorption", "method": {"name": "r²SCAN by independent particles, moved to HSE06's gap, without excitons, local fields, phonons or spin–orbit coupling", "program": "dft", "known_error": "In our tests on 54 crystals with direct gaps over 1.2 eV, it missed the refractive index measured below the gap by 3% on average, while Abbe numbers were about a quarter too high, and absorption near the edge was often only half the measured."}, "notes": ["r²SCAN misplaces the f levels of Ce, so the transitions from or to them are unreliable.", "The onsets share the error of HSE06's gap. In our three tests on gaps that end in an empty f level, HSE06 without spin–orbit coupling lay 0 to 1.1 eV above the measured optical gap.", "Coordinates of k are in the reciprocal axes of the conventional cell.", "The remaining notes are on the crystal's structure and ground state.", "The gap in r²SCAN is typically 20 to 30% too narrow, by our tests."], "caution": "Some of these results are doubtful; see the notes after them.", "values": {"refractive_index_at_long_wavelengths": 2.13, "electronic_permittivity": 4.56, "refractive_index_at_589_nm": 2.2, "birefringence_at_long_wavelengths": 0.003, "birefringence_at_589_nm": 0.004, "abbe_number": 24, "onset_of_direct_absorption_at_1_per_μm_eV": 4.32, "onset_above_band_gap_eV": 0.3, "onset_of_direct_absorption_at_10_per_μm_eV": 4.35, "direct_absorption_at_589_nm_per_μm": 0, "efficiency_of_an_ideal_solar_cell_0.5_μm_thick_by_direct_absorption_percent": 0.0}, "structure": {"cell": {"a": 10.303, "b": 5.947, "c": 5.957, "beta": 125.3}, "sites": [["Ba", "4i", 0.2498, 0, 0.7496], ["Ce", "2a", 0, 0, 0], ["Ti", "2d", 0, 0.5, 0.5], ["O", "4i", 0.2652, 0, 0.2438], ["O", "8j", 0.0108, 0.2649, 0.2762]], "relaxed_in": "r²SCAN", "starting_structure": "a calculated one, made by putting other elements into a structure from the Materials Project or the Crystallography Open Database and relaxing it with the learned potential PET-OMat"}, "ground_state": {"method": "r²SCAN", "program": "dft", "energy_above_hull_meV_per_atom": 12, "magnetic_order": "none"}, "notes_on_the_results": {"notes": ["Every transition is moved up by 1.61 eV, which makes the least direct gap 4.08 eV, as in HSE06. The band gap in HSE06 is 4.01 eV, and without phonons nothing is absorbed between the two.", "The transition across r²SCAN's least direct gap, at a point near k = (0.63, 0.34, −0.61), is forbidden or nearly so: its Kane energy 2|p|²/m is under 0.01 eV. No transition at that point up to 3.0 eV higher has a mean Kane energy of 1 eV.", "Up to 11 eV, the mean ε₂, smoothed by 0.1 eV, has peaks of 3.9 at 4.9 eV, 4.3 at 5.8 eV, 6.3 at 6.5 eV and 6.0 at 9.2 eV.", "Spin–orbit coupling, which is left out, narrows the band gap by 0.09 eV, and may move the onsets by as much."]}, "run_times": {"this_property": ["HSE06 single point with band energies (10 atoms, 4×4×4 k-mesh, bands at 4 k-points): 62 s on 16 vCPUs (Intel Xeon).", "r²SCAN single point with independent-particle optics (10 atoms, 5×5×5 k-mesh, 99 bands, k·p interpolation between the k-points): 3.0 min on 4 vCPUs (Intel Xeon).", "r²SCAN single point with independent-particle optics (10 atoms, 5×5×5 k-mesh, 1 k-point for the optics, 43 empty bands): 31 s on 4 vCPUs (Intel Xeon).", "Together these used 31 vCPU-minutes."]}}